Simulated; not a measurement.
{"formula": "Ag6ZnSb", "space_group": "P-1", "property": "electric field gradients and quadrupole couplings", "method": {"name": "r²SCAN", "program": "dft", "known_error": "In our tests on 74 crystals, 83 quadrupole couplings of various elements lay typically 10% from the measured ones, and within 25% four times in five, though small ones can be far off."}, "notes": ["The gradients are for atoms at rest. Vzz is the tensor's principal value of largest size. A coupling is the size of eQVzz/h, for the isotope's tabulated quadrupole moment Q (Stone, IAEA, INDC(NDS)-0833, 2021). A site's number counts its element's sites in the structure's order.", "Spin–orbit coupling is left out, which can move the gradients at and beside Sb. In our tests it moved some heavy elements' by next to nothing, and Bi's in Bi₂Se₃ by over half."], "caution": "Some of these results are doubtful; see the notes after them.", "values": {"sites": {"Ag1": {"Vzz_1e21_V_per_m2": 1.33, "asymmetry": 0.78}, "Ag2": {"Vzz_1e21_V_per_m2": 3.68, "asymmetry": 0.52}, "Ag3": {"Vzz_1e21_V_per_m2": 4.89, "asymmetry": 0.47}, "Zn": {"Vzz_1e21_V_per_m2": 6.58, "asymmetry": 0.5, "isotope": "67Zn", "quadrupole_coupling_size_MHz": 19.4, "highest_NQR_line_MHz": 5.57}, "Sb": {"Vzz_1e21_V_per_m2": 8.6, "asymmetry": 0.28, "Vzz_axis": "at 90° to its shortest bond (to Ag)", "isotope": "121Sb", "quadrupole_coupling_size_MHz": 113, "highest_NQR_line_MHz": 33.4}}}, "structure": {"cell": {"a": 4.959, "b": 5.391, "c": 5.685, "alpha": 92.65, "beta": 95.12, "gamma": 96.13}, "sites": [["Ag", "2i", 0.0219, 0.4267, 0.7596], ["Ag", "2i", 0.2467, 0.946, 0.6007], ["Ag", "2i", 0.4651, 0.7483, 0.0282], ["Zn", "1a", 0, 0, 0], ["Sb", "1h", 0.5, 0.5, 0.5]], "relaxed_in": "r²SCAN", "starting_structure": "a calculated one from the Alexandria database"}, "ground_state": {"method": "r²SCAN", "program": "dft", "energy_above_hull_meV_per_atom": 105, "magnetic_order": "none"}, "notes_on_the_results": {"notes": ["By Löwdin's projections, Sb's p orbital along the axis of Vzz holds 1.27 electrons, and the two across it 1.35 each on average. These counts move charge from anions to cations, so they compare only between sites with like neighbours, and to about 0.03 electron. In our tests an imbalance of under 0.2 electron followed the gradient poorly.", "At Ag1, Ag2, Ag3 and Zn, a coarser mesh of k-points may change the gradient by up to a quarter, or by 0.04 × 10²¹ V/m² where it is small."]}, "run_times": {"this_property": ["r²SCAN single point with electric field gradients, 2 runs (8 atoms): 43 s (1,248 k-points) and 1.7 min (2,860 k-points) on 16 vCPUs (Intel Xeon).", "r²SCAN single point (8 atoms, 600 k-points): 47 s on 16 vCPUs (Intel Xeon).", "Together these used 51 vCPU-minutes."]}}